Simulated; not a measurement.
{"formula": "Sc4Ru2PdIn", "space_group": "R-3m", "property": "relaxed structure and formation energy", "method": {"name": "r²SCAN", "program": "dft", "known_error": "On alloys and other crystals with few anions or none in our tests, it missed measured formation enthalpies by 0.05 eV per atom and volumes by 1.5% on average. Its competing phases and elements may have used any of our builds. Put on one zero, their energies agreed within 0.13 meV per atom in nine of ten, but about one magnetic run in fifty ended in another state."}, "notes": ["A learned potential took the relaxation's first steps, and DFT finished it. No distortion of lower symmetry was looked for, except any that an order of spins or orbitals brings, so the crystal may be unstable against one.", "The hull is built from a list of measured and predicted phases of these elements, in the same method. Most of those were relaxed by a learned potential and then loosely by DFT, which in a few left the potential's cell as it was.", "In our tests the cohesive energies of 22 transition metals missed by 0.4 eV per atom on average, and a compound carries its elements' errors in proportion.", "The states at the Fermi level are averaged over about 0.1 eV.", "A label such as Sc1 counts that element's sites, in the structure's order.", "Our list of phases has no other structure of this formula, so none was compared."], "structure": {"cell": {"a": 4.657, "c": 22.94}, "sites": [["Sc", "6c", 0, 0, 0.1196], ["Sc", "6c", 0, 0, 0.3711], ["Ru", "6c", 0, 0, 0.249], ["Pd", "3a", 0, 0, 0], ["In", "3b", 0, 0, 0.5]], "relaxed_in": "r²SCAN", "before_relaxation": {"source": "a calculated one from the Alexandria database", "space_group": "R-3m", "cell": {"a": 4.683, "c": 22.996}, "sites": [["Sc", "6c", 0, 0, 0.1197], ["Sc", "6c", 0, 0, 0.371], ["Ru", "6c", 0, 0, 0.2489], ["Pd", "3a", 0, 0, 0], ["In", "3b", 0, 0, 0.5]]}}, "values": {"formation_energy_eV_per_atom": -0.653, "energy_above_hull_meV_per_atom": 97, "cohesive_energy_eV_per_atom": 5.05, "band_gap_eV": 0.0, "states_at_fermi_level_per_eV_per_atom": 0.36, "unenhanced_sommerfeld_coefficient_mJ_per_K2_per_mol_of_atoms": 0.85, "density_g_per_cm3": 6.97, "volume_Å3_per_atom": 17.95, "magnetic_order": "none", "dimensions_of_bonding": 3, "is_polar": false, "nearest_neighbours_Å": {"Sc–Pd": 2.74, "Sc–Ru": 2.8, "Sc–In": 2.9}, "neighbours": {"Sc1": "1 Pd at 2.74 Å, 4 Ru (3 at 2.81 and 1 at 2.97 Å), 3 In at 2.90 Å and 6 Sc (3 at 3.28 and 3 at 3.45 Å)", "Sc2": "4 Ru (1 at 2.80 and 3 at 2.89 Å), 3 Pd at 2.83 Å, 1 In at 2.96 Å and 6 Sc (3 at 3.20 and 3 at 3.28 Å)", "Ru": "8 Sc at 2.80 to 2.97 Å and 3 In at 3.29 Å", "Pd": "8 Sc (2 at 2.74 and 6 at 2.83 Å) [cube]", "In": "8 Sc (6 at 2.90 and 2 at 2.96 Å) and 6 Ru at 3.29 Å"}, "shortest_distances_of_other_pairs_Å": {"Ru–Pd": 3.31}, "lowest_mixture_of_other_formulas": [{"formula": "Sc2RuIn", "space_group": "P4/mmm", "share_of_atoms": 0.5, "formation_energy_eV_per_atom": -0.655}, {"formula": "Sc2RuPd", "space_group": "P4/mmm", "share_of_atoms": 0.5, "formation_energy_eV_per_atom": -0.845, "structure_is_from": "OQMD"}], "energy_above_that_mixture_meV_per_atom": 97}, "notes_on_the_results": {"notes": ["The formation energy is relative to hcp Sc (ferromagnetic in r²SCAN, unlike the real metal; the moments lower that metal by about 40 meV per Sc atom), hcp Ru, fcc Pd (ferromagnetic in r²SCAN, unlike the real metal; the moments lower that metal by about 10 meV per Pd atom) and tetragonal In.", "No lower state came from starting with parallel or opposed spins."]}, "run_times": {"relaxation_and_ground_state": ["The learned potential PET-MAD, first guess at the structure, which DFT may not use (8 atoms): 11 s on 4 vCPUs (Intel Xeon).", "r²SCAN single point, 9 runs: from 13 s (8 atoms, 64 k-points, spin-polarised) to 45 s (16 atoms, 128 k-points, spin-polarised, light settings) on 4 vCPUs (Intel Xeon), summing to 4.0 min.", "r²SCAN single point, 2 runs (16 atoms, 128 k-points, spin-polarised, light settings): 14 to 17 s each on 16 vCPUs (AMD EPYC).", "r²SCAN relaxation (8 atoms, 256 k-points, 6 steps): 34 s on 4 vCPUs (Intel Xeon).", "r²SCAN single point with band energies (8 atoms, 338 k-points, bands at 154 k-points): 33 s on 4 vCPUs (Intel Xeon).", "Together these used 30 vCPU-minutes."]}}